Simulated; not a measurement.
{"formula": "Na2Ni2B12O21", "space_group": "C2/c", "property": "a calculation that gave no result", "of": {"calculation": "magnetocrystalline anisotropy", "settings": {"functional": "r2SCAN", "self-consistent": false}}, "method": {"name": "magnetocrystalline anisotropy, for the crystal as relaxed in r²SCAN+U (U = 2.4 eV on Ni)", "program": "dft"}, "notes": ["The remaining notes are on the crystal's structure and ground state.", "In our tests on oxides of divalent Mn or Ni, the gap in r²SCAN with a U was mostly too narrow, by up to 1.8 eV.", "r²SCAN+U can choose the wrong magnetic order, or give one to a crystal that really has none."], "structure": {"cell": {"a": 22.803, "b": 4.487, "c": 17.073, "beta": 123.91}, "sites": [["Na", "8f", 0.141, 0.049, 0.4906], ["Ni", "8f", 0.0475, 0.0061, 0.1057], ["B", "8f", 0.0142, 0.4576, 0.8273], ["B", "8f", 0.0552, 0.4907, 0.9927], ["B", "8f", 0.0879, 0.1495, 0.7981], ["B", "8f", 0.1652, 0.2466, 0.2944], ["B", "8f", 0.1604, 0.4717, 0.1557], ["B", "8f", 0.2461, 0.3707, 0.8184], ["O", "4e", 0, 0.3645, 0.25], ["O", "8f", 0.0266, 0.3609, 0.4069], ["O", "8f", 0.0387, 0.2072, 0.9959], ["O", "8f", 0.0485, 0.2377, 0.7054], ["O", "8f", 0.0771, 0.2673, 0.8622], ["O", "8f", 0.1034, 0.3569, 0.5753], ["O", "8f", 0.1323, 0.2672, 0.1985], ["O", "8f", 0.1435, 0.05, 0.3344], ["O", "8f", 0.1938, 0.2834, 0.1202], ["O", "8f", 0.2079, 0.3159, 0.7246], ["O", "8f", 0.2217, 0.4259, 0.3558]], "relaxed_in": "r²SCAN+U (U = 2.4 eV on Ni)", "starting_structure": "a measured one from the Crystallography Open Database"}, "ground_state": {"method": "r²SCAN+U", "program": "dft", "energy_above_hull_meV_per_atom": 0, "magnetic_order": "antiferromagnetic"}, "notes_on_the_results": {"notes": ["The anisotropy is not settled, since the spins' response to spin–orbit coupling comes out unstable. An unstable response may be the method's fault, or the calculated collinear order may be no minimum."]}, "run_times": {"this_calculation": ["r²SCAN single point with force-theorem magnetic anisotropy, stopped by an error, 3 runs (74 atoms, 24 k-points, spin-polarised): 7.3 to 14 min each on 16 vCPUs (AMD EPYC), summing to 30 min."]}}